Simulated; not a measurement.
{"property": "adsorption energy", "adsorbate": "HNEt2", "adsorbate_name": "diethylamine", "adsorbate_formula": "C4H11N", "surface": "bare monoclinic ZrO₂(-111)", "series": ["Adsorption of the secondary amines on bare monoclinic ZrO₂(-111), changing the alkyl groups", "Adsorption of HNEt2 on bare oxides, changing the oxide"], "definition": "The energy of the slab with one adsorbate, less those of the relaxed clean slab and the free adsorbate, so that a negative one means binding. It has no zero-point, thermal or spin–orbit term.", "method": "Plane-wave PAW DFT, with a dipole correction and Gaussian smearing of 0.01 eV, extrapolated to none. r²SCAN+rVV10 relaxed the slabs at a cutoff of 570 eV with the Γ point. rev-vdW-DF2, RPBE-D3, HSE06-D3 and ωB97M-V are self-consistent single points on those structures, at 510 eV (570 for ωB97M-V). D3 is the dftd3 library's, with zero damping for RPBE and Becke–Johnson damping for HSE06. The free adsorbate is in a box, at Γ, relaxed from a conformer that the learned potential OrbMol chose. The DFT code's cutoffs are the middle of a smooth edge, and its single points have its search for lower electronic states. The slab's runs have no spin, and that with the adsorbate was tested for a magnetic state.", "slab": "The slab was cut from the bulk crystal, with 3 trilayers, of which the lowest is held. Its back is bare and relaxed. Its cell has 72 O and 36 Zr, and one adsorbate on one side, which is 0.75 per nm².", "search": "The learned potential PET-MAD with D3 and another learned potential proposed poses from 240 starts and 48 further moves. DFT took a few steps in 10 trials, and went on to relax 5. The search was for the whole molecule, and didn't look for its reactions, whose products may lie much lower. Starts were put in contact, so a barrier may lie between the gas and a structure here.", "known_errors": "Against 25 measured energies of small molecules on bare MgO, TiO₂ and ZnO, r²SCAN+rVV10 passed our check. It missed them by 0.12 eV on average (20% of their mean), always binding too strongly, and changes between like cases by 0.08 eV (23%). The other methods' errors in the energies were 9% in rev-vdW-DF2, 17% in RPBE-D3, 24% in HSE06-D3 and 19% in ωB97M-V. In 76 adsorptions of molecules on silicon and, less often, its oxide and nitride, mostly weak ones, the mean differences from our values corrected to CCSD(T) were 8% (0.05 eV) for r²SCAN+rVV10, 10% for rev-vdW-DF2, 12% for ωB97M-V, 15% for RPBE-D3 and 17% for HSE06-D3. In 70 random cases, two searches that were at least as thorough as this one differed by over 0.05 eV in five (by up to 1.2 eV, or about 50%), and in a sixth only one of them found a minimum with the molecule whole. So a lower structure is missed in a few per cent or more. In 25 cases, 1.3 to 2 times the area moved the energy by 0.02 eV on average (1%), and 0.19 at most. In 27 cases on nine crystalline faces, a slab half as thick again moved it by 0.01 eV on average (1%) and 0.08 at most, but on rutile TiO₂(110) the thickness moved it by up to 0.3 eV (12%).", "adsorption_energy_eV": {"r²SCAN+rVV10": -1.55, "rev-vdW-DF2": -1.38, "RPBE-D3": -1.38, "HSE06-D3": -1.61, "ωB97M-V": -1.65}, "agreement": "The 5 functionals agree on the sign. They span 0.27 eV, or 17% of r²SCAN+rVV10's value.", "log10_of_the_desorption_rate_per_s": {"about": "Only an estimate, which takes the binding energy for the barrier. Its prefactor of 1e16 per second is assumed, and could be off by two or three powers of ten. Each 0.1 eV of error in the energy is about another, and r²SCAN+rVV10 mostly binds too strongly, so the true rate is probably higher, and may lie outside the range. A reaction may come first.", "150 °C": {"r²SCAN+rVV10": -2, "range_over_the_functionals": [-4, 0]}, "300 °C": {"r²SCAN+rVV10": 2, "range_over_the_functionals": [1, 4]}}, "in_r²SCAN+rVV10": {"geometry": {"about": "A bond here is a distance within 0.4 Å of the sum of two covalent radii, or 0.3 Å with H.", "binding": "Its N is bonded to 1 Zr of the surface.", "bonds_to_the_surface": {"adsorbate N (which had bonds to 2 C and 1 H) to surface Zr (which had bonds to 6 O)": {"ang": [2.4], "bond_index_ICOBI": [0.34]}}, "height_of_its_lowest_N_over_the_outermost_O_ang": 1.29, "its_most_changed_bonds_free_and_adsorbed_ang": {"C–N": [[1.455, 1.486], [1.455, 1.481]], "C–H": [[1.105, 1.091], [1.105, 1.096], [1.09, 1.093], [1.09, 1.093]]}, "angles_free_and_adsorbed_deg": {"at its bonded N": [[109.0, 109.0, 113.2], [108.4, 108.9, 111.4]]}, "largest_move_in_the_slab_but_for_H_ang": {"O": 0.16}, "shortest_distance_to_its_periodic_images_ang": 6.91}, "parts_of_the_energy_eV": {"straining_the_slab": 0.2, "straining_the_adsorbate": 0.16, "joining_the_two_in_those_shapes": -1.91}, "rVV10's_term_within_the_whole_eV": -0.44, "bader_charges_e": {"net_on_the_adsorbate's_atoms": 0.07, "at_its_closest_bonds_before_and_after": {"adsorbate N (which had bonds to 2 C and 1 H)": [-1.04, -1.11], "surface Zr (which had bonds to 6 O)": [2.65, 2.67]}}, "dipole_of_the_free_adsorbate_debye": 0.85, "shift_of_the_vacuum_level_on_adsorption_eV": -0.78, "structure": {"about": "In Å, from the slab's nearest atom, with z along the outward normal.", "cell_ang": [[11.97, 0.0, 0.0], [-4.981, 11.115, 0.0], [0.0, 0.0, 30.0]], "adsorbate": ["C 2.76 -0.06 3.00", "C 1.33 -0.55 3.11", "N 0.39 0.30 2.35", "C -0.95 0.33 2.99", "C -1.03 1.33 4.13", "H 3.08 0.03 1.96", "H 2.88 0.94 3.43", "H 3.44 -0.74 3.50", "H 1.24 -1.57 2.73", "H 1.05 -0.56 4.16", "H 0.76 1.26 2.32", "H -1.17 -0.68 3.32", "H -1.71 0.57 2.24", "H -2.02 1.30 4.60", "H -0.28 1.13 4.90", "H -0.87 2.35 3.75"], "nearest_atoms_of_the_slab": ["Zr 0.00 0.00 0.00", "O -0.63 2.17 0.53", "O 2.01 0.59 -0.24", "O 2.10 3.01 1.05", "O 1.27 -1.76 0.15", "Zr 3.17 -1.23 -0.40", "O -1.21 -1.61 0.61", "O 5.05 -1.64 0.51", "O -4.16 -0.64 1.06", "O -2.02 0.46 -0.84", "O 5.11 2.16 0.61", "Zr 3.24 2.25 -0.40", "O 1.48 -4.34 1.05", "O 4.41 0.35 -1.10", "Zr -2.48 2.50 -0.39", "Zr -0.05 -3.46 0.14", "Zr 0.61 3.98 0.13", "Zr -3.07 -1.46 -0.38", "O -4.40 1.96 0.17", "Zr 6.28 0.26 0.15"]}}, "orbital_levels_from_the_vacuum_eV": {"about": "A thin slab's edges differ from a thick crystal's, and may be those of either face. An empty level within 1.2 eV of the vacuum is left out.", "r²SCAN+rVV10": {"clean_slab_over_the_whole_zone": {"highest_filled": -6.85, "lowest_empty": -2.74}, "free_adsorbate": {"highest_filled": -5.28}, "with_the_adsorbate_on_the_mesh": {"highest_filled": -6.1, "lowest_empty": -1.95, "shares_of_those_on_the_adsorbate": [0.0, 0.01]}}, "HSE06": {"clean_slab_over_the_whole_zone": {"highest_filled": -7.54, "lowest_empty": -2.34}, "free_adsorbate": {"highest_filled": -6.04}, "with_the_adsorbate_on_the_mesh": {"highest_filled": -6.8, "lowest_empty": -1.55, "shares_of_those_on_the_adsorbate": [0.0, 0.01]}}}, "runs_below": "They are those on the slab with its adsorbate, and any that ran out of memory. The references' had like inputs, and are left out with their warnings. The first steps were stopped after six on purpose, which the DFT code can call a failure.", "run_times": ["relaxations with a learned potential, and not DFT (124 atoms): 39 s on one shared H100.", "search for poses with the learned potential PET-MAD-S 1.6.0 and D3 (124 atoms): 1,819 s on 16 vCPUs (AMD EPYC).", "r²SCAN+rVV10 first steps from several poses in the DFT code, 3 runs (124 atoms): 390 to 862 s each on 8 vCPUs (AMD EPYC, Intel Xeon).", "r²SCAN+rVV10 relaxation, 5 runs (124 atoms): 44 to 818 s each on 8 vCPUs (AMD EPYC, Intel Xeon).", "r²SCAN+rVV10 single point, 2 runs (124 atoms): 280 to 396 s each on 8 vCPUs (Intel Xeon).", "rev-vdW-DF2 and RPBE single points (124 atoms): 152 s on 8 vCPUs (Intel Xeon).", "HSE06 single point (124 atoms): 1,348 s on 8 vCPUs (Intel Xeon).", "run in the DFT code that needed more memory: 770 s on 8 vCPUs (AMD EPYC).", "ωB97M-V single point (124 atoms): 2,282 s on 16 vCPUs (Intel Xeon)."]}